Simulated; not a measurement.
{"formula": "Ba2TiS4", "space_group": "Pnma", "property": "point defect", "of": {"defect": "Al on Ti's site"}, "method": {"name": "r²SCAN+rVV10 supercell at one k-point, searched from several starting structures in PBEsol, corrected for its size, and set against HSE06's band edges", "program": "VASP 6.6.1, with our DFT code for the band edges and the permittivity, and pydefect 0.10.1 for the correction", "known_error": "Twenty-four acceptors' levels were 0.26 eV from measured ones on average, and mostly too deep; formation energies were 0.5 eV off for Schottky and Frenkel pairs, nearly all in halides, and a like calculation of neutral oxygen vacancies was 0.8 eV off."}, "notes": ["Charges from +1 to −1 were calculated, in a supercell of 56 atoms whose images lie 11.4 Å apart. There, at one mean-value k-point, away from Γ, VASP relaxed eleven defect structures with PBEsol, and then, with r²SCAN+rVV10, the best at each charge that the defect held. A relaxation stops, often at its first step in the second functional, once it is predicted to gain under 4 meV more in the first or 8 meV in the second, and that gain is counted. One that runs out of steps may have up to 50 meV left. The size correction (after Kumagai and Oba) uses a static permittivity of 12 to 20 by axis.", "This Al has no valence electron left to give once the defect's charge is −1, so at +1 the further holes are on the host's atoms. Only the nearest neighbours are listed, so longer bonds may be left out. HSE06 often makes so wide a gap too narrow, by a few tenths of an eV or, in the widest, by over 2 eV, so levels may lie further from one edge or both than is given, and one just inside the true gap may be missed. The edges' error also passes into the formation energies of charged states, and of those with a shallow or localised carrier.", "The remaining notes are on the crystal's structure and ground state.", "The gap in r²SCAN+rVV10 is typically 20 to 30% too narrow, by our tests."], "caution": "Some of these results are doubtful; see the notes after them.", "structure": {"cell": {"a": 9.083, "b": 6.815, "c": 12.329}, "sites": [["Ba", "4c", 0.0246, 0.25, 0.1734], ["Ba", "4c", 0.367, 0.25, 0.9168], ["Ti", "4c", 0.2721, 0.25, 0.5737], ["S", "4c", 0.0187, 0.25, 0.9067], ["S", "4c", 0.1927, 0.25, 0.4009], ["S", "8d", 0.1672, 0.5096, 0.6503]], "relaxed_in": "r²SCAN+rVV10", "starting_structure": "a measured one from the Crystallography Open Database"}, "values": {"host_band_gap_eV": 2.96, "stable_charges": [1, -1], "further_charges_may_be_stable": true, "transition_levels": [{"charges": "+1/-1", "above_valence_band_eV": 0.8, "below_conduction_band_eV": 2.15}], "formation_energy_with_fermi_level_at_valence_band_top_eV": {"+1": -0.1, "-1": 1.5}, "formation_energy_with_fermi_level_in_mid_gap_eV": 0.02, "growth_for_these_energies": {"favours_the_defect": "most", "chemical_potentials_from_elements_at_0_K_eV": {"Al": -3.23, "Ti": -4.43}, "in_equilibrium_with": ["solid Ba₂AlS₄ (structure by analogy)"]}}, "ground_state": {"method": "r²SCAN+rVV10", "program": "our DFT code", "energy_above_hull_meV_per_atom": 0, "magnetic_order": "none"}, "notes_on_the_results": {"notes": ["Aligned by the mean electrostatic potential, HSE06's valence-band top lies 0.33 eV below r²SCAN+rVV10's, and its conduction-band bottom 0.26 eV above r²SCAN+rVV10's, whose gap is 2.37 eV with the supercell's settings. Unless it is said below, a deep level stays put while those edges move, so its depth changes by that edge's shift.", "The level (+1/−1) takes more than one electron at once, but there the charge 0 lies 0.00 eV higher with its hole self-trapped (and its self-interaction taken out), so near that a negative U isn't shown.", "At a charge of −1, it has 4 S at 2.21 to 2.25 Å, where Ti had 4 S at 2.22 to 2.25 Å. At a charge of +1, it has 4 S at 2.14 to 2.29 Å, where Ti had 4 S at 2.22 to 2.25 Å, and lies 0.3 Å off the site, and 2 S atoms have moved 0.9 Å off their sites, and two S have formed a bond of 2.13 Å.", "The following capture's numbers are only for information, and aren't settled, since one of its two states is never stable. At a charge of 0 the defect can capture an electron from the conduction-band bottom, which frees 2.16 eV. The atoms then move, by 4.6 amu^½ Å in mass-weighted distance, and give 0.66 eV to phonons, so the emission peaks at 1.50 eV. Of that relaxation, 0.19 eV is the correction for the cell's size, mostly for the ions' polarisation beyond it. The motion and its forces are only those within the cell. By the forces that set off that motion, the phonons' mean energy is 28 meV, and so the Huang–Rhys factor is 24. That makes the band 0.32 eV wide at half its height in the cold, and 0.46 eV at 300 K. The two states' parabolas cross 0.85 eV up, which is the classical barrier to capture without light. Any error in HSE06's gap passes into these energies. This capture is at the level (0/−1), 0.80 eV above the valence-band top and 2.16 eV below the conduction-band bottom. That isn't among the levels above, since the state at a charge of 0 misses being stable by 0.00 eV where it comes nearest. In that state the hole traps itself. It is shared by two S, which close from 3.57 to 3.23 Å and hold 39% and 34% of its orbital.", "With the Fermi level at the valence-band top, the formation energy is 0.70 eV at a charge of 0. By these runs that charge is never stable.", "With the Fermi level less than 0.10 eV above the valence-band top, or less than 1.45 eV below the conduction-band bottom, its energy is below zero, so it would form until it had pushed the Fermi level back.", "The remaining notes are on the crystal's structure and ground state.", "Learned potentials relaxed some other structures of this formula and put them higher, and DFT didn't calculate them, so one may still be lower."]}, "run_times": {"this_property": ["Our DFT code, r²SCAN single point (28 atoms, 18 k-points): 20 s on 4 vCPUs (AMD EPYC).", "Our DFT code, r²SCAN single point (28 atoms, 48 k-points): 13 s on 16 vCPUs (AMD EPYC).", "Our DFT code, r²SCAN single point with band energies, 2 runs (28 atoms, 18 k-points): 13 s (bands at 19 k-points) and 23 s (bands at 44 k-points) on 16 vCPUs (AMD EPYC).", "Our DFT code, HSE06 single point with band energies (28 atoms, 18 k-points, bands at 1 k-point): 3.7 min on 32 vCPUs (AMD EPYC).", "Our DFT code, r²SCAN single point with band energies (28 atoms, 32 k-points, bands at 4 k-points): 14 s on 16 vCPUs (AMD EPYC).", "Our DFT code, r²SCAN DFPT Γ-point phonons, permittivity and Born charges with their ground state (28 atoms, 24 k-points, further k-points of its own for the field's response): 1.8 min on 16 vCPUs (AMD EPYC).", "pydefect, finite-size charge corrections, 16 runs: 2 to 4 s each on 4 vCPUs (Intel Xeon), summing to 40 s.", "Its runs, timed or not, include those on the perfect crystal, and any on an element, but not those behind its hull of competing phases."]}}